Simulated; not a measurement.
{"formula": "CaB2O2(OH)4", "space_group": "C2/c", "property": "Seebeck coefficient against doping and temperature", "of": {"carriers": "holes"}, "method": {"name": "Boltzmann equation at a constant relaxation time, on r²SCAN's bands with spin–orbit coupling", "program": "The DFT code and BoltzTraP2 26.3.1", "known_error": "In our only tests with gaps over 1 eV in r²SCAN, on three oxides and TiCoSb, whose gaps reach 2.2 eV, it fell short of all 14 measured coefficients, typically by a third."}, "notes": ["BoltzTraP2 interpolated the bands from 227 k-points that symmetry leaves distinct, and misses further points near the edges by about 2 meV.", "Each mass is that of one parabolic band with as many holes and the same conductivity or Seebeck coefficient.", "The values without an axis are for grains of all orientations side by side. In so low a symmetry the axes are the conductivity's principal ones, which are found anew at each doping and temperature.", "While one sign of carrier conducts, the coefficient depends on how the relaxation time changes with energy, and not on its length. The second set of values has scattering in proportion to the density of states, which in doped crystals missed measurements by more, nearly always falling short, and sometimes had the wrong sign.", "Doping only moves the Fermi level in the static crystal's bands, which is crude at 10²¹ per cm³. Phonon drag and polarons are left out, and whether the crystal can be so doped or so heated isn't calculated.", "The remaining notes are on the crystal's structure and ground state.", "The gap in r²SCAN is typically 20 to 30% too narrow, by our tests."], "caution": "Some of these results are doubtful; see the notes after them.", "values": {"net_doping_per_cm3": [1e+18, 1e+19, 1e+20, 1e+21], "seebeck_coefficient_microvolt_per_K": {"300 K": [714, 516, 321, 149], "600 K": [797, 598, 400, 206], "900 K": [833, 634, 436, 238]}, "seebeck_coefficient_with_scattering_by_density_of_states_microvolt_per_K": {"300 K": [625, 428, 236, 93], "600 K": [742, 544, 347, 164], "900 K": [792, 593, 395, 201]}, "seebeck_coefficient_by_axis_microvolt_per_K": {"best conducting": {"300 K": [735, 538, 343, 169], "600 K": [810, 612, 414, 217], "900 K": [836, 638, 439, 239]}, "second": {"300 K": [690, 492, 296, 110], "600 K": [756, 558, 359, 162], "900 K": [804, 605, 407, 212]}, "third": {"300 K": [678, 480, 286, 120], "600 K": [789, 591, 394, 210], "900 K": [852, 653, 456, 264]}}, "conductivity_over_relaxation_time_1e18_per_ohm_m_s": {"300 K": [0.0078, 0.078, 0.76, 6.5], "600 K": [0.0056, 0.056, 0.55, 5.1], "900 K": [0.0043, 0.043, 0.42, 4.0]}, "conductivity_over_relaxation_time_by_axis_1e18_per_ohm_m_s": {"best conducting": {"300 K": [0.013, 0.13, 1.3, 12], "600 K": [0.011, 0.11, 1.1, 11], "900 K": [0.0088, 0.088, 0.88, 8.4]}, "second": {"300 K": [0.0062, 0.062, 0.6, 4.6], "600 K": [0.0033, 0.033, 0.33, 2.8], "900 K": [0.0022, 0.022, 0.21, 1.9]}, "third": {"300 K": [0.004, 0.039, 0.37, 2.6], "600 K": [0.0023, 0.023, 0.23, 2.0], "900 K": [0.0018, 0.018, 0.18, 1.7]}}, "fermi_level_below_the_valence_band_top_eV": {"300 K": [-0.15, -0.09, -0.03, 0.05], "600 K": [-0.36, -0.24, -0.12, 0.01], "900 K": [-0.6, -0.42, -0.24, -0.05]}, "conductivity_mass_in_electron_masses": {"300 K": [3.6, 3.6, 3.7, 4.4], "600 K": [5.1, 5.1, 5.1, 5.5], "900 K": [6.6, 6.6, 6.6, 7.0]}, "seebeck_mass_in_electron_masses": {"300 K": [5.5, 5.5, 5.6, 6.0], "600 K": [5.2, 5.2, 5.2, 5.1], "900 K": [4.6, 4.6, 4.6, 4.4]}, "highest_power_factor_over_relaxation_time_1e10_W_per_m_K2_s": {"300 K": 14, "600 K": 22, "900 K": 23}, "doping_at_that_power_factor_per_cm3": {"300 K": 9e+20, "600 K": 1e+21, "900 K": 1e+21}, "seebeck_coefficient_at_that_power_factor_microvolt_per_K": {"300 K": 156, "600 K": 206, "900 K": 238}, "gap_of_these_bands_eV": 6.37}, "structure": {"cell": {"a": 10.02, "b": 9.524, "c": 4.42, "beta": 90.97}, "sites": [["Ca", "4e", 0, 0.2101, 0.25], ["H", "8f", 0.1149, 0.4759, 0.369], ["H", "8f", 0.2025, 0.2801, 0.7262], ["B", "8f", 0.2082, 0.0689, 0.8113], ["O", "8f", 0.1429, 0.2007, 0.7061], ["O", "8f", 0.142, 0.4166, 0.1997], ["O", "8f", 0.1669, 0.049, 0.1238]], "relaxed_in": "r²SCAN", "starting_structure": "a measured one from the Crystallography Open Database"}, "ground_state": {"method": "r²SCAN", "program": "dft", "energy_above_hull_meV_per_atom": 1, "magnetic_order": "none"}, "notes_on_the_results": {"notes": ["The bands have a gap of 6.37 eV, against a gap of 6.37 eV without spin–orbit coupling.", "Within 0.3 eV of their top, the valence bands have maxima at a point near k = (0.1, 0, −0.45) (2 valleys), at Γ (one valley, 0.16 eV lower), at the zone-boundary point k = (1, 0, 0) (one valley, 0.18 eV lower) and at a point near k = (0.22, 0.28, 0.4) (2 valleys, 0.28 eV lower). Here k is in the reciprocal axes of the conventional cell. Valleys with a barrier of under 15 meV between them count as one.", "The highest power factor is sought among the dopings of 10¹⁷ to 10²¹ per cm³ that give the coefficient the carriers' own sign, and leave the Fermi level within 0.5 eV of the gap. At 600 and 900 K it is still rising at one of those limits."]}, "run_times": {"this_property": ["r²SCAN+SOC single point with band energies, 3 runs (26 atoms, 40 k-points): from 13 s (bands at 52 k-points) to 42 s (bands at 160 k-points) on 16 vCPUs (AMD EPYC), summing to 75 s.", "BoltzTraP2, band interpolation and Boltzmann transport (26 atoms, 14 bands, 227 irreducible k-points): 7 s on 4 vCPUs (AMD EPYC).", "BoltzTraP2, band interpolation and search for valleys (26 atoms, 14 bands, 227 irreducible k-points): 3 s on 4 vCPUs (AMD EPYC).", "Together these used 21 vCPU-minutes."]}}